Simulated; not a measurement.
{"formula": "AgZrF6", "space_group": "P-1", "property": "electronic permittivity and Born charges", "method": {"name": "HSE06 perturbation theory, with the ions held, on the structure from r²SCAN, in its magnetic order", "program": "dft", "known_error": "In our tests of HSE06 on 15 magnetic insulators, beside four in which it gave no value or didn't finish, the electronic permittivity was typically 6% from the measured one, and no crystal's mean error was much over 10%, except in two compounds of Eu, whose values were 20 and 51% too high, but no tested crystal had a moment on a 4d or 5d metal."}, "notes": ["The indices and the reflectance, at normal incidence, hold well below the gap and above the vibrations, and the polarisability is by Clausius and Mossotti's relation. A single permittivity is a mean over directions, and the single index and the reflectance follow from the mean electronic permittivity. The principal indices are listed lowest first, and the birefringence is their spread.", "Tensors have x along a and y in the plane of a and b, and a Born tensor is that of the atom at its site's listed position, with a row for each direction of the field. An element's sites are numbered in the structure's order.", "The structure's stability wasn't tested in HSE06.", "The remaining notes are on the crystal's structure and ground state.", "r²SCAN can choose the wrong magnetic order, or give one to a crystal that really has none."], "caution": "Some of these results are doubtful; see the notes after them.", "structure": {"cell": {"a": 5.294, "b": 5.248, "c": 5.757, "alpha": 64.97, "beta": 88.95, "gamma": 61.38}, "sites": [["Ag", "1a", 0, 0, 0], ["Zr", "1f", 0.5, 0, 0.5], ["F", "2i", 0.139, 0.1198, 0.2611], ["F", "2i", 0.2415, 0.1522, 0.7366], ["F", "2i", 0.4237, 0.4489, 0.2774]], "relaxed_in": "r²SCAN", "starting_structure": "a calculated one from the Alexandria database"}, "values": {"electronic_permittivity": 2.43, "refractive_index": 1.56, "principal_refractive_indices": [1.474, 1.588, 1.614], "birefringence": 0.14, "reflectance_below_the_gap": 0.048, "electronic_polarisability_Å3_per_formula_unit": 9.55, "electronic_permittivity_tensor": [[2.5, 0.07, -0.05], [0.07, 2.25, 0.14], [-0.05, 0.14, 2.55]], "born_charges_e": [{"site": "Ag", "mean": 2.48, "tensor": [[2.59, 0.4, -0.07], [-0.09, 2.07, 0.28], [-0.11, 0.28, 2.78]]}, {"site": "Zr", "mean": 5.05, "tensor": [[5.14, -0.57, -0.13], [0.61, 4.72, 0.15], [0.08, 0.2, 5.31]]}, {"site": "F1", "mean": -1.28, "tensor": [[-1.62, -0.31, -0.9], [-0.45, -0.81, -0.44], [-0.95, -0.35, -1.41]]}, {"site": "F2", "mean": -1.27, "tensor": [[-1.41, 0.57, 0.84], [0.42, -0.99, -0.48], [0.79, -0.57, -1.41]]}, {"site": "F3", "mean": -1.22, "tensor": [[-0.83, -0.17, 0.16], [-0.24, -1.6, 0.7], [0.17, 0.68, -1.23]]}]}, "ground_state": {"method": "r²SCAN", "program": "dft", "energy_above_hull_meV_per_atom": 70, "magnetic_order": "antiferromagnetic"}, "notes_on_the_results": {"notes": ["Where the gap without exact exchange is narrow or closed, as it is here, HSE06's electronic permittivity can be far off.", "The remaining notes are on the crystal's structure and ground state.", "Learned potentials relaxed some other structures of this formula and put them higher, and DFT didn't calculate them, so one may still be lower.", "Without a U, the gap in r²SCAN of a compound with moments on an open d shell can be several times too narrow."]}, "run_times": {"this_property": ["HSE06 single point (16 atoms, 40 k-points, spin-polarised): 58 s on 16 vCPUs (Intel Xeon).", "HSE06 DFPT permittivity and Born charges with their ground state (16 atoms, 40 k-points, further k-points of its own for the field's response, spin-polarised): 9.5 min on 32 vCPUs (Intel Xeon).", "Together these used 5.3 vCPU-hours."]}}